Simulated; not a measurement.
{"series": "Crystals of Mo with 3 ligands bound by 1 C, 1 ligand bound by 6 C", "what_changes": "the ligands, or the crystal's form", "about": "These values are gathered from the members' own records, and the series may have further members that aren't given here. A pair of members is compared in the methods that have both. The methods disagree on it if two put it in opposite orders, each by more than any stated margin, and it's otherwise too close to tell if one is within that margin. Signs are counted likewise. A percentage is null where the mean size is within the margin. Agreement between methods doesn't show that they're right.", "quantities": [{"quantity": "the static energy of sublimation, in kJ/mol", "methods_and_checks": ["Plane-wave PAW DFT in VASP 6.6.1, at 520 eV, without spin–orbit coupling. rev-vdW-DF2 relaxed the crystal, with its cell and in its starting symmetry unless a mode at Γ proved clearly unstable, and the free molecule. r²SCAN-D4, r²SCAN+rVV10 and, in all but the dearest crystals, PBE0-D4 are single points on those structures. The compound is taken to stay this crystal and to evaporate whole: melting, other crystal forms, the loss of a ligand and decomposition weren't calculated, so a value doesn't show that it can be sublimed. In a check against measurements, rev-vdW-DF2 met our marks for enthalpies and temperatures, but missed our mark for changes between like compounds. They're mostly halides, carbonyls, cyclopentadienyls and β-diketonates, with no amide or alkoxide. Some vibrations, single points and gases' shapes were redone after its first scores. On 69 measured crystals the enthalpy's mean error was 13% in rev-vdW-DF2, 13% in r²SCAN-D4, 19% in r²SCAN+rVV10 and 11% in PBE0-D4, with biases of +8%, +3%, +17% and +3%. Part of that is the measurements', as two of one compound differ by 13% on average, in the 39 that have several. In rev-vdW-DF2 the change between 92 like pairs was off by 14 kJ/mol (81% of its mean size), with the right sign in 40 of the 53 changes of 10 kJ/mol or more. On 29, the kelvins at which a measured pressure is reached were off by 8%, 12%, 8% and 12%, in that order of methods, and the pressures by a mean 1.0, 1.6, 1.0 and 1.7 powers of ten. For the 16 metal-organics, hypothetical packings included, log10 of the calculated pressure over the measured one averaged +1.2, +1.9, +0.1 and +2.4, and 9 M(acac)3's entropies of sublimation were 12 to 20% too high, which r²SCAN+rVV10's high enthalpies offset. Hypothetical packings were off by 24% in 25 enthalpies and 15% in 6 temperatures, in rev-vdW-DF2. The worst temperature, ZrBr4's, was off by -44%."], "members": [{"member": "Mo(C6H6)(CO)3 (C6H6 is c1ccccc1) in P2_1/m, COD 2100795", "note": "Free Mo(C6H6)(CO)3 has 1 mode under 15 cm⁻¹ in size. Unless it's only a group's turning, such a mode swings too far in the harmonic model, and each may overstate the pressure two to four times.", "rev-vdW-DF2": 108.4, "r²SCAN-D4": 107.4, "r²SCAN+rVV10": 119.3, "PBE0-D4": 105.1}, {"member": "Mo(C8H10)(CO)3 (C8H10 is Cc1cccc(C)c1) in P2_1/m, hypothetical, packed as its analogue in COD 2203490", "rev-vdW-DF2": 110.3, "r²SCAN-D4": 105.3, "r²SCAN+rVV10": 117.5, "PBE0-D4": 104.8}, {"member": "Mo(C8H11N)(CO)3 (C8H11N is CN(C)c1ccccc1) in P-1, hypothetical, packed as its analogue in COD 2204834", "rev-vdW-DF2": 126.8, "r²SCAN-D4": 122.4, "r²SCAN+rVV10": 135.9, "PBE0-D4": 117.9}, {"member": "Mo(C11H14)(CO)3 (C11H14 is CC1Cc2ccccc2C1C) in P2_12_12_1, hypothetical, packed as its analogue in COD 4116396", "rev-vdW-DF2": 118.1, "r²SCAN-D4": 112.1, "r²SCAN+rVV10": 126.4, "PBE0-D4": 108.7}, {"member": "Mo(C9H14Si)(CO)3 (C9H14Si is C[Si](C)(C)c1ccccc1) in P-1, COD 2009578", "rev-vdW-DF2": 117.1, "r²SCAN-D4": 111.2, "r²SCAN+rVV10": 124.1, "PBE0-D4": 110.5}, {"member": "Mo(C12H18)(CO)3 (C12H18 is Cc1c(C)c(C)c(C)c(C)c1C) in Pbca, hypothetical, packed as its analogue in COD 4077189", "rev-vdW-DF2": 129.3, "r²SCAN-D4": 121.3, "r²SCAN+rVV10": 138.5, "PBE0-D4": 113.8}, {"member": "Mo(C10H16Si)(CO)3 (C10H16Si is Cc1ccc([Si](C)(C)C)cc1) in P2_1/c, hypothetical, packed as its analogue in COD 2212960", "rev-vdW-DF2": 122.9, "r²SCAN-D4": 115.1, "r²SCAN+rVV10": 129.6, "PBE0-D4": 112.9}, {"member": "Mo(C8H12Ge)(CO)3 (C8H12Ge is [CH2-][Ge]([CH3])([CH3])[c]1cc[cH-]c1) in P-1, COD 4071246", "rev-vdW-DF2": 100.6, "r²SCAN-D4": 93.3, "r²SCAN+rVV10": 106.2, "PBE0-D4": 93.6}, {"member": "Mo(C15H22)(CO)3 (C15H22 is Cc1ccc2c(c1)C(C)(C)CCCC2C) in P2_12_12_1, hypothetical, packed as its analogue in COD 2008277", "rev-vdW-DF2": 129.0, "r²SCAN-D4": 118.1, "r²SCAN+rVV10": 136.8, "PBE0-D4": 113.1}], "agreement": {"margin": 2.0, "all methods": {"on_each_member's_sign": {"agree": 9, "disagree": 0}, "on_each_pair's_order": {"agree": 29, "disagree": 2, "too_close_to_tell": 5}}, "r²SCAN-D4 against rev-vdW-DF2": {"on_each_member's_sign": {"agree": 9, "disagree": 0}, "on_each_pair's_order": {"agree": 31, "disagree": 1, "too_close_to_tell": 4}, "mean_difference": -6.26, "mean_absolute_difference_as_percent_of_the_mean_size": 5.3, "mean_absolute_difference_in_changes_between_members_as_percent_of_their_mean_size": 26.6}, "r²SCAN+rVV10 against rev-vdW-DF2": {"on_each_member's_sign": {"agree": 9, "disagree": 0}, "on_each_pair's_order": {"agree": 32, "disagree": 0, "too_close_to_tell": 4}, "mean_difference": 7.98, "mean_absolute_difference_as_percent_of_the_mean_size": 6.8, "mean_absolute_difference_in_changes_between_members_as_percent_of_their_mean_size": 15.8}, "PBE0-D4 against rev-vdW-DF2": {"on_each_member's_sign": {"agree": 9, "disagree": 0}, "on_each_pair's_order": {"agree": 29, "disagree": 2, "too_close_to_tell": 5}, "mean_difference": -9.12, "mean_absolute_difference_as_percent_of_the_mean_size": 7.7, "mean_absolute_difference_in_changes_between_members_as_percent_of_their_mean_size": 41.6}}}, {"quantity": "the temperature at which the crystal's vapour pressure is 133 Pa, in K", "methods_and_checks": ["Plane-wave PAW DFT in VASP 6.6.1, at 520 eV, without spin–orbit coupling. rev-vdW-DF2 relaxed the crystal, with its cell and in its starting symmetry unless a mode at Γ proved clearly unstable, and the free molecule. r²SCAN-D4, r²SCAN+rVV10 and, in all but the dearest crystals, PBE0-D4 are single points on those structures. The compound is taken to stay this crystal and to evaporate whole: melting, other crystal forms, the loss of a ligand and decomposition weren't calculated, so a value doesn't show that it can be sublimed. Every method shares rev-vdW-DF2's harmonic vibrations. The crystal has no thermal expansion or disorder, which overstates the entropy of sublimation and the pressure. The gas is ideal, with one conformer and any mirror image. Above its melting point the real pressure is the liquid's, which is lower. In a check against measurements, rev-vdW-DF2 met our marks for enthalpies and temperatures, but missed our mark for changes between like compounds. They're mostly halides, carbonyls, cyclopentadienyls and β-diketonates, with no amide or alkoxide. Some vibrations, single points and gases' shapes were redone after its first scores. On 69 measured crystals the enthalpy's mean error was 13% in rev-vdW-DF2, 13% in r²SCAN-D4, 19% in r²SCAN+rVV10 and 11% in PBE0-D4, with biases of +8%, +3%, +17% and +3%. Part of that is the measurements', as two of one compound differ by 13% on average, in the 39 that have several. In rev-vdW-DF2 the change between 92 like pairs was off by 14 kJ/mol (81% of its mean size), with the right sign in 40 of the 53 changes of 10 kJ/mol or more. On 29, the kelvins at which a measured pressure is reached were off by 8%, 12%, 8% and 12%, in that order of methods, and the pressures by a mean 1.0, 1.6, 1.0 and 1.7 powers of ten. For the 16 metal-organics, hypothetical packings included, log10 of the calculated pressure over the measured one averaged +1.2, +1.9, +0.1 and +2.4, and 9 M(acac)3's entropies of sublimation were 12 to 20% too high, which r²SCAN+rVV10's high enthalpies offset. Hypothetical packings were off by 24% in 25 enthalpies and 15% in 6 temperatures, in rev-vdW-DF2. The worst temperature, ZrBr4's, was off by -44%."], "members": [{"member": "Mo(C6H6)(CO)3 (C6H6 is c1ccccc1) in P2_1/m, COD 2100795", "note": "Free Mo(C6H6)(CO)3 has 1 mode under 15 cm⁻¹ in size. Unless it's only a group's turning, such a mode swings too far in the harmonic model, and each may overstate the pressure two to four times.", "rev-vdW-DF2": 401.0, "r²SCAN-D4": 397.0, "r²SCAN+rVV10": 445.0, "PBE0-D4": 387.0}, {"member": "Mo(C8H10)(CO)3 (C8H10 is Cc1cccc(C)c1) in P2_1/m, hypothetical, packed as its analogue in COD 2203490", "rev-vdW-DF2": 397.0, "r²SCAN-D4": 377.0, "r²SCAN+rVV10": 424.0, "PBE0-D4": 375.0}], "agreement": {"margin": 5.0, "all methods": {"on_each_member's_sign": {"agree": 2, "disagree": 0}, "on_each_pair's_order": {"agree": 0, "disagree": 0, "too_close_to_tell": 1}}, "r²SCAN-D4 against rev-vdW-DF2": {"on_each_member's_sign": {"agree": 2, "disagree": 0}, "on_each_pair's_order": {"agree": 0, "disagree": 0, "too_close_to_tell": 1}, "mean_difference": -12.0, "mean_absolute_difference_as_percent_of_the_mean_size": 3.0, "mean_absolute_difference_in_changes_between_members_as_percent_of_their_mean_size": null}, "r²SCAN+rVV10 against rev-vdW-DF2": {"on_each_member's_sign": {"agree": 2, "disagree": 0}, "on_each_pair's_order": {"agree": 0, "disagree": 0, "too_close_to_tell": 1}, "mean_difference": 35.5, "mean_absolute_difference_as_percent_of_the_mean_size": 8.9, "mean_absolute_difference_in_changes_between_members_as_percent_of_their_mean_size": null}, "PBE0-D4 against rev-vdW-DF2": {"on_each_member's_sign": {"agree": 2, "disagree": 0}, "on_each_pair's_order": {"agree": 0, "disagree": 0, "too_close_to_tell": 1}, "mean_difference": -18.0, "mean_absolute_difference_as_percent_of_the_mean_size": 4.5, "mean_absolute_difference_in_changes_between_members_as_percent_of_their_mean_size": null}}}]}